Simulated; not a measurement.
{"formula": "Cs2SrH2Cl2", "space_group": "I4/mmm", "property": "band gap", "method": {"name": "HSE06, without phonons or spin–orbit coupling, but for the values that name the coupling", "program": "dft"}, "notes": ["Coordinates of k are in the reciprocal axes of the conventional cell."], "values": {"band_gap_eV": 4.74, "gap_type": "direct", "valence_top_at": "zone-boundary point k = (0.5, 0.5, 0)", "conduction_bottom_at": "zone-boundary point k = (0.5, 0.5, 0)", "least_direct_gap_eV": 4.74, "band_gap_with_spin_orbit_eV": 4.74}, "structure": {"cell": {"a": 4.898, "c": 17.503}, "sites": [["Cs", "4e", 0, 0, 0.3612], ["Sr", "2a", 0, 0, 0], ["H", "4c", 0, 0.5, 0], ["Cl", "4e", 0, 0, 0.1647]], "relaxed_in": "r²SCAN+rVV10", "starting_structure": "a calculated one from the Alexandria database"}, "ground_state": {"method": "r²SCAN+rVV10", "program": "dft", "energy_above_hull_meV_per_atom": 74, "band_gap_eV": 4.06, "magnetic_order": "none"}, "notes_on_the_results": {"notes": ["The valence bands are as high at the zone-boundary point k = (0.5, 0, 0.5), to within 0.01 eV.", "Spin–orbit coupling doesn't change the gap in r²SCAN on this structure, and so is taken not to change HSE06's."], "on_the_method": {"known_error": "In our tests on ten ionic halides to which it gave 4 to 6 eV, HSE06 was 1.1 to 2.6 eV narrower than the measured band gap."}}, "run_times": {"this_property": ["HSE06 single point with band energies (7 atoms, 32 k-points, bands at 3 k-points): 14 s on 16 vCPUs (Intel Xeon).", "r²SCAN single point, 2 runs (7 atoms): 14 s (75 k-points) and 20 s (243 k-points) on 4 vCPUs (Intel Xeon).", "r²SCAN single point with band energies, 3 runs (7 atoms, 75 k-points): from 11 s (bands at 10 k-points) to 19 s (bands at 30 k-points) on 4 vCPUs (Intel Xeon), summing to 42 s.", "r²SCAN+SOC single point with band energies (7 atoms, 75 k-points, with a search for the band edges over many further k-points): 11 s on 16 vCPUs (Intel Xeon).", "Together these used 12 vCPU-minutes.", "Of these, the runs added for a study of the band edges with spin–orbit coupling (methods run: r²SCAN, r²SCAN+SOC) used 8.0 vCPU-minutes.", "A calculation may also rest on runs that weren't added for it."]}}